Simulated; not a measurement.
{"material": "P6₃/mmc C(0001) on Fdd2 Y₃Ge₅(010)", "family": "joints between two conductors", "design": {"substrate": "Y3Ge5", "film": "C P6_3/mmc", "fit": 1}, "method": "One abrupt interface between two stoichiometric slabs in vacuum, at 0 K, with the film strained to the substrate. Indices are on the axes of each space group's standard setting. Each crystal was relaxed beforehand in r²SCAN+rVV10 in VASP. The learned potential PET-MAD ranked its faces and endings, and with D3 chose the arrangement, and but for magnetic metals and some other magnets set the film's thinning and inner displacements and each slab's far face, which DFT holds as they are. r²SCAN+rVV10 in our DFT code (PAW, 480 eV, dipole correction) relaxed up to 6 Å on each side of the interface, and the same atoms of each slab alone, for up to three pairs of endings. The values are those of the pair with the highest work of separation less the cost of its two cuts, which is the potential's less what the bare slabs gain in DFT.", "check_against_measurements": {"summary": "The works were compared with published values for 30 pairs. The 6 pairs of solid elements, whose values rest on estimated surface energies, were 0.27 J/m² off (root mean square), but the 24 of a metal on a carbide, nitride or boride, mostly measured as liquid drops and then raised by 28% (the median by which the solid metals' calculated surface energies exceed their liquids' measured surface tensions), were 1.3 J/m² too high on average, and their differences hardly beat predicting none (1.15 against 1.26 J/m²). The work functions of 41 faces, nearly all of elements, were 0.31 eV off, and 0.11 eV too low on average. Works between other compounds, and the distance, are unchecked. About a fifth of the library was added after this comparison: most of its magnets, ordered alloys and semimetals, every crystal of over 24 atoms, and those with Pr, Nd or a noble gas.", "properties": {"work of separation": {"bar": "missed, with an error in a change of 1.18 J/m², against a bar of 0.45 and 1.44 for predicting no change", "least_change_taken_as_resolved": "1.45 J/m²"}, "contact potential": {"bar": "missed, with an error in a change of 0.41 eV, against a bar of 0.30 and 0.82 for predicting no change", "least_change_taken_as_resolved": "0.45 eV"}}}, "warnings": ["Nothing tests how far the two crystals would react in time, or whether this interface could be grown. Other faces, endings or oxygen contents can give very different values."], "caution": "Some of these results are doubtful; see the notes after them.", "substrate": {"formula": "Y3Ge5", "space_group": "Fdd2", "lattice_lengths_A": [5.744, 17.311, 13.691], "face": "(010)", "cells_in_the_ending": 1, "outer_planes_before_relaxing": "YGe, Ge at 1.1 Å, YGe at 1.5 Å, YGe at 2.9 Å", "on_the_relaxed_bare_face": "each element's outermost atom lies at a depth of 0.0 Å for Ge and 0.2 Å for Y", "bare_work_function_eV": 3.59}, "film": {"formula": "C", "space_group": "P6_3/mmc", "lattice_lengths_A": [2.456, 2.456, 6.64], "face": "(0001)", "cells_in_the_ending": 1, "outer_planes_before_relaxing": "C₂, C₂ at 3.3 Å", "note": "The lattice lengths are the unstrained crystal's, and the bare levels the strained film's.", "bare_work_function_eV": 4.3}, "fit": "15 cells of C(0001) on 2 of Y₃Ge₅(010), with [11-20] along [101], in 78.6 Å² and 168 atoms; the film is strained by +3.7% and −3.2% in the plane and +0.1% along its normal", "values": {"work_of_separation_J_per_m2": 0.43, "shortest_distance_across_A": 2.89, "contact_potential_eV": 0.71}, "standard_errors": {"contact_potential_eV": 0.12}, "definitions": {"work_of_separation_J_per_m2": "The energy to part the interface into two relaxed slabs, with the film still strained.", "shortest_distance_across_A": "The shortest distance between an atom of the substrate and one of the film.", "contact_potential_eV": "The film's work function less the substrate's, on the bare faces that join.", "standard_errors": "Rough allowances for tied endings, a field in a slab, charge in r²SCAN's bands or a semimetal's gap on the k-mesh. They aren't statistical, and leave out the method's own error."}, "search": ["the learned potential PET-MAD, with D3's dispersion, relaxed 32 placings of 2 pairs of endings, and has a work of separation of 0.29 J/m² for this one", "Y₃Ge₅ ends, before relaxing and in one cell of its face, in YGe, Ge at 1.1 Å, YGe at 1.5 Å, YGe at 2.9 Å", "C ends, before relaxing and in one cell of its face, in C₂, C₂ at 3.3 Å"], "other_endings": ["in the same DFT with Y₃Ge₅ ending in Ge, YGe at 0.4 Å, YGe at 1.7 Å, Ge at 2.1 Å, which ranks 0.10 J/m² behind: contact potential +0.39 eV and work of separation 0.34 J/m², with a bare work function of 3.91 eV for Y₃Ge₅ and C–Ge nearest across (its joined cell's furthest atom, of Ge, moved 0.37 Å)"], "bonding": "shortest distance across 2.89 Å (C–Y, the film's atom first); contacts within 1.17 times their covalent radii and 0.7 Å of both atoms' shortest: C–Y 10.2 per nm² at 2.89–3.02 Å", "structure": {"cell_A": [[-2.872, 6.845, 0.0], [-8.617, -6.845, 0.0], [0.0, 0.0, 38.4]], "symbols": "Ge Y Ge Ge Y Ge Y Ge Ge Y Ge Ge Y Ge Y Ge Ge Y Ge Ge Y Ge Y Ge Ge Y Ge Ge Y Ge Y Ge Ge Y Ge Ge Y Ge Y Ge Ge Y Ge Ge Y Ge Y Ge C C C C C C C C C C C C C C C C C C C C C C C C C C C C C C C C C C C C C C C C C C C C C C C C C C C C C C C C C C C C C C C C C C C C C C C C C C C C C C C C C C C C C C C C C C C C C C C C C C C C C C C C C C C C C C C C C C C C C C C C", "substrate_atoms": 48, "positions_from_the_learned_potential_A": [[-8.42, -1.1, 6.78], [-5.72, 0.1, 7.08], [-2.96, 1.3, 6.91], [-10.12, -2.26, 8.19], [-4.26, 3.54, 8.37], [-1.2, 2.19, 8.63], [-8.59, 0.01, 9.84], [-2.83, 6.04, 9.85], [-4.68, 2.11, 10.89], [-1.52, 3.51, 11.26], [-7.19, -2.26, 11.31], [-2.88, 1.18, 12.62], [-0.08, 0.1, 12.7], [-8.96, -1.3, 13.01], [-4.31, 3.41, 14.12], [-1.41, 2.62, 14.17], [-2.51, 5.5, 15.17], [-2.78, 0.13, 15.52], [-8.58, -5.72, 15.71], [-7.16, -2.29, 16.99], [-10.0, -3.31, 16.99], [-4.09, 2.11, 17.45], [-2.94, 6.7, 18.59], [-8.68, -0.84, 18.25], [-2.68, -1.1, 6.78], [-8.59, -6.75, 7.08], [-8.7, 1.3, 6.91], [-4.37, -2.26, 8.19], [-7.13, -3.3, 8.37], [-6.94, 2.19, 8.63], [-2.85, 0.01, 9.84], [-5.7, -0.8, 9.85], [-7.55, -4.74, 10.89], [-4.39, -3.33, 11.26], [-4.31, 4.59, 11.31], [-8.62, 1.18, 12.62], [-5.82, 0.1, 12.7], [-3.22, -1.3, 13.01], [-7.2, -3.44, 14.12], [-7.16, 2.64, 14.16], [-5.39, -1.34, 15.17], [-8.52, 0.13, 15.52], [-5.7, 1.16, 15.66], [-4.26, 4.59, 17.0], [-4.25, -3.32, 16.97], [-6.96, -4.77, 17.48], [-5.79, -0.14, 18.43], [-2.94, -0.86, 18.27], [-9.42, -3.34, 31.62], [-8.08, -2.89, 31.62], [-9.46, -3.24, 28.06], [-9.27, -1.86, 28.06], [-9.47, -3.39, 24.58], [-8.13, -2.94, 24.58], [-9.5, -3.31, 21.2], [-9.31, -1.94, 21.24], [-6.94, -3.8, 31.62], [-5.59, -3.35, 31.62], [-6.97, -3.7, 28.06], [-6.78, -2.32, 28.06], [-6.98, -3.84, 24.58], [-5.63, -3.4, 24.58], [-7.02, -3.77, 21.21], [-6.83, -2.4, 21.24], [-10.38, -1.06, 31.62], [-9.04, -0.61, 31.62], [-10.42, -0.96, 28.06], [-10.23, 0.42, 28.06], [-10.43, -1.1, 24.58], [-9.08, -0.66, 24.59], [-10.46, -1.03, 21.18], [-10.27, 0.35, 21.15], [-7.89, -1.51, 31.62], [-6.55, -1.07, 31.62], [-7.93, -1.41, 28.06], [-7.74, -0.03, 28.06], [-7.94, -1.57, 24.58], [-6.59, -1.12, 24.58], [-7.97, -1.5, 21.27], [-7.79, -0.11, 21.23], [-5.4, -1.97, 31.62], [-4.06, -1.53, 31.62], [-5.44, -1.87, 28.06], [-5.25, -0.49, 28.06], [-5.45, -2.02, 24.58], [-4.11, -1.58, 24.58], [-5.48, -1.95, 21.22], [-5.29, -0.57, 21.2], [-8.47, -5.62, 31.62], [-7.12, -5.18, 31.62], [-8.5, -5.52, 28.06], [-8.31, -4.14, 28.06], [-8.51, -5.67, 24.57], [-7.16, -5.22, 24.58], [-8.55, -5.59, 21.12], [-8.37, -4.21, 21.16], [-8.85, 0.77, 31.62], [-7.51, 1.21, 31.62], [-8.88, 0.87, 28.06], [-5.83, -4.6, 28.06], [-8.89, 0.72, 24.58], [-7.55, 1.17, 24.58], [-8.93, 0.79, 21.19], [-8.74, 2.17, 21.19], [-6.36, 0.31, 31.62], [-5.02, 0.76, 31.62], [-6.4, 0.41, 28.06], [-6.21, 1.79, 28.06], [-6.41, 0.26, 24.57], [-5.07, 0.71, 24.57], [-6.44, 0.34, 21.18], [-6.25, 1.72, 21.16], [-3.87, -0.15, 31.62], [-2.53, 0.3, 31.62], [-3.91, -0.05, 28.06], [-3.72, 1.33, 28.06], [-3.92, -0.2, 24.58], [-2.58, 0.25, 24.58], [-3.95, -0.12, 21.22], [-3.76, 1.26, 21.18], [-7.32, 2.59, 31.62], [-5.97, 3.04, 31.62], [-7.35, 2.69, 28.06], [-4.29, -2.77, 28.06], [-7.37, 2.54, 24.58], [-6.02, 2.99, 24.58], [-7.4, 2.62, 21.21], [-4.34, -2.85, 21.24], [-4.83, 2.14, 31.62], [-3.48, 2.58, 31.62], [-4.86, 2.24, 28.06], [-4.68, 3.62, 28.06], [-4.87, 2.09, 24.57], [-3.53, 2.54, 24.58], [-4.91, 2.17, 21.19], [-4.72, 3.54, 21.22], [-2.34, 1.68, 31.62], [-1.0, 2.13, 31.62], [-2.37, 1.78, 28.06], [-2.19, 3.16, 28.06], [-2.39, 1.63, 24.58], [-1.04, 2.08, 24.57], [-2.43, 1.71, 21.15], [-2.24, 3.09, 21.17], [-5.79, 4.42, 31.62], [-4.44, 4.86, 31.62], [-2.95, -2.33, 28.06], [-2.76, -0.95, 28.06], [-5.84, 4.37, 24.58], [-4.49, 4.81, 24.59], [-5.86, 4.44, 21.27], [-2.81, -1.02, 21.27], [-3.3, 3.96, 31.62], [-1.95, 4.41, 31.62], [-3.33, 4.06, 28.06], [-3.14, 5.44, 28.06], [-3.34, 3.91, 24.58], [-2.0, 4.36, 24.58], [-3.38, 3.98, 21.19], [-3.19, 5.37, 21.18], [-1.38, -0.6, 31.62], [-2.91, 6.69, 31.62], [-1.42, -0.5, 28.06], [-1.23, 0.88, 28.06], [-1.43, -0.65, 24.58], [-2.95, 6.64, 24.58], [-1.46, -0.58, 21.19], [-1.28, 0.81, 21.12]], "relaxed_positions_A": [[-8.42, -1.1, 6.78], [-5.72, 0.1, 7.08], [-2.96, 1.3, 6.91], [-10.12, -2.26, 8.19], [-4.26, 3.54, 8.37], [-1.2, 2.19, 8.63], [-8.59, 0.01, 9.84], [-2.83, 6.04, 9.85], [-4.68, 2.11, 10.89], [-1.52, 3.51, 11.26], [-7.19, -2.26, 11.31], [-2.88, 1.18, 12.62], [-0.08, 0.1, 12.7], [-8.96, -1.3, 13.01], [-4.33, 3.4, 14.12], [-1.44, 2.66, 14.19], [-2.52, 5.47, 15.18], [-2.81, 0.14, 15.54], [-8.63, -5.75, 15.67], [-7.15, -2.31, 17.06], [-10.0, -3.32, 17.01], [-4.16, 2.11, 17.37], [-2.92, 6.71, 18.55], [-8.71, -0.88, 18.22], [-2.68, -1.1, 6.78], [-8.59, -6.75, 7.08], [-8.7, 1.3, 6.91], [-4.37, -2.26, 8.19], [-7.13, -3.3, 8.37], [-6.94, 2.19, 8.63], [-2.85, 0.01, 9.84], [-5.7, -0.8, 9.85], [-7.55, -4.74, 10.89], [-4.39, -3.33, 11.26], [-4.31, 4.59, 11.31], [-8.62, 1.18, 12.62], [-5.82, 0.1, 12.7], [-3.22, -1.3, 13.01], [-7.21, -3.45, 14.12], [-7.19, 2.68, 14.18], [-5.42, -1.37, 15.2], [-8.56, 0.15, 15.53], [-5.76, 1.12, 15.62], [-4.25, 4.55, 17.08], [-4.25, -3.34, 17.01], [-7.02, -4.77, 17.4], [-5.78, -0.12, 18.42], [-2.98, -0.92, 18.24], [-9.43, -3.38, 31.45], [-8.09, -2.93, 31.45], [-9.47, -3.28, 27.89], [-9.28, -1.9, 27.89], [-9.51, -3.37, 24.55], [-8.16, -2.93, 24.55], [-9.5, -3.31, 21.21], [-9.3, -1.94, 21.26], [-6.94, -3.84, 31.45], [-5.6, -3.39, 31.45], [-6.98, -3.74, 27.89], [-6.79, -2.36, 27.89], [-7.02, -3.83, 24.55], [-5.67, -3.38, 24.55], [-7.01, -3.77, 21.22], [-6.82, -2.39, 21.25], [-10.39, -1.1, 31.45], [-9.05, -0.65, 31.45], [-10.42, -1.0, 27.89], [-10.24, 0.38, 27.89], [-10.47, -1.09, 24.54], [-9.12, -0.65, 24.55], [-10.45, -1.04, 21.2], [-10.26, 0.35, 21.18], [-7.9, -1.55, 31.45], [-6.56, -1.11, 31.45], [-7.94, -1.45, 27.89], [-7.75, -0.08, 27.89], [-7.98, -1.55, 24.56], [-6.63, -1.1, 24.56], [-7.97, -1.49, 21.28], [-7.78, -0.11, 21.25], [-5.41, -2.01, 31.45], [-4.07, -1.57, 31.45], [-5.45, -1.91, 27.89], [-5.26, -0.53, 27.89], [-5.49, -2.0, 24.56], [-4.14, -1.56, 24.55], [-5.48, -1.96, 21.24], [-5.28, -0.57, 21.23], [-8.47, -5.66, 31.45], [-7.13, -5.22, 31.45], [-8.51, -5.56, 27.89], [-8.32, -4.18, 27.89], [-8.55, -5.65, 24.54], [-7.21, -5.21, 24.55], [-8.54, -5.6, 21.14], [-8.35, -4.21, 21.18], [-8.86, 0.73, 31.45], [-7.51, 1.17, 31.45], [-8.89, 0.83, 27.89], [-5.83, -4.64, 27.89], [-8.93, 0.74, 24.55], [-7.59, 1.18, 24.55], [-8.92, 0.79, 21.21], [-8.73, 2.17, 21.21], [-6.37, 0.27, 31.45], [-5.02, 0.72, 31.45], [-6.4, 0.37, 27.89], [-6.22, 1.75, 27.89], [-6.45, 0.28, 24.55], [-5.1, 0.72, 24.55], [-6.44, 0.33, 21.21], [-6.24, 1.72, 21.19], [-3.88, -0.19, 31.45], [-2.53, 0.26, 31.45], [-3.91, -0.09, 27.89], [-3.73, 1.29, 27.89], [-3.95, -0.18, 24.55], [-2.61, 0.27, 24.55], [-3.94, -0.12, 21.22], [-3.75, 1.26, 21.19], [-7.33, 2.55, 31.45], [-5.98, 3.0, 31.45], [-7.36, 2.65, 27.89], [-4.3, -2.81, 27.89], [-7.4, 2.56, 24.55], [-6.06, 3.0, 24.55], [-7.39, 2.62, 21.2], [-4.32, -2.85, 21.23], [-4.84, 2.1, 31.45], [-3.49, 2.54, 31.45], [-4.87, 2.2, 27.89], [-4.68, 3.58, 27.89], [-4.91, 2.1, 24.55], [-3.57, 2.55, 24.54], [-4.9, 2.16, 21.19], [-4.71, 3.54, 21.21], [-2.35, 1.64, 31.45], [-1.0, 2.09, 31.45], [-2.38, 1.74, 27.89], [-2.19, 3.12, 27.89], [-2.42, 1.65, 24.54], [-1.08, 2.09, 24.54], [-2.41, 1.71, 21.15], [-2.22, 3.09, 21.17], [-5.79, 4.38, 31.45], [-4.45, 4.82, 31.45], [-2.96, -2.37, 27.89], [-2.77, -0.99, 27.89], [-5.87, 4.39, 24.55], [-4.53, 4.83, 24.55], [-5.86, 4.44, 21.25], [-2.79, -1.02, 21.24], [-3.3, 3.92, 31.45], [-1.96, 4.37, 31.45], [-3.34, 4.02, 27.89], [-3.15, 5.4, 27.89], [-3.38, 3.93, 24.54], [-2.04, 4.38, 24.54], [-3.37, 3.98, 21.18], [-3.17, 5.36, 21.18], [-1.39, -0.64, 31.45], [-2.92, 6.65, 31.45], [-1.42, -0.54, 27.89], [-1.24, 0.84, 27.89], [-1.47, -0.63, 24.54], [-2.99, 6.66, 24.54], [-1.46, -0.58, 21.19], [-1.26, 0.8, 21.14]], "largest_force_eV_per_A": 0.135}, "notes_on_the_results": {"warnings": ["C has few states at its Fermi level, which its faces, strain or doping can therefore move, and it's calculated without spin–orbit coupling. On this k-mesh its slab shows a gap of 0.23 eV, within which that level is unsure, and the standard errors allow half of it."]}, "run_times": ["structure search with the learned potential PET-MAD and D3 (168 atoms): 733 s on 16 vCPUs (AMD EPYC).", "r²SCAN+rVV10 relaxation of a slab in our DFT code, 5 runs (48 to 168 atoms): 46 to 788 s each on 16 vCPUs (Intel Xeon).", "r²SCAN+rVV10 single point of a slab in our DFT code, 2 runs (168 atoms): 312 to 321 s each on 60 vCPUs (AMD EPYC).", "r²SCAN+rVV10 single point of a slab in our DFT code, 3 runs (48 to 120 atoms): 91 to 219 s each on 16 vCPUs (AMD EPYC, Intel Xeon)."]}